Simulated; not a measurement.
{"formula": "Ir", "space_group": "P6_3/mmc", "property": "Mössbauer parameters", "of": {"nucleus": "193Ir"}, "method": {"name": "r²SCAN", "program": "dft", "known_error": "These runs use's own PAW data, which differ from the ground state's."}, "notes": ["Spin–orbit coupling is left out, which can move the gradients at and beside Ir. In our tests it moved some heavy elements' by next to nothing, and Bi's in Bi₂Se₃ by over half."], "caution": "The crystal's structure or ground state is in some doubt; see the notes after the results.", "values": {"sites": {"Ir": {"isomer_shift_mm_per_s": -0.07, "quadrupole_splitting_mm_per_s": 0.22, "Vzz_1e21_V_per_m2": 1.44, "asymmetry": 0, "Vzz_axis": "along c"}}}, "structure": {"cell": {"a": 2.728, "c": 4.427}, "sites": [["Ir", "2c", "1/3", "2/3", 0.25]], "relaxed_in": "r²SCAN", "starting_structure": "a calculated one from the Alexandria database"}, "ground_state": {"method": "r²SCAN", "program": "dft", "energy_above_hull_meV_per_atom": 90, "magnetic_order": "none"}, "notes_on_the_results": {"notes": ["The parameters are for atoms at rest. Velocities are for the γ ray of 73 keV. The splitting has the sign of eQVzz, for the ground level's tabulated quadrupole moment Q of +751 mb (Stone, IAEA, INDC(NDS)-0833, 2021).", "By Löwdin's projections in the DFT code, Ir's d orbitals hold 7.86 electrons, and dxy + dx²−y² − (dxz + dyz)/2 − dz² is +0.03, with z along the axis of Vzz. These counts move charge from anions to cations, so they compare only between sites with like neighbours, and to about 0.03 electron. A positive imbalance makes Vzz more positive, but uneven p orbitals, which aren't counted, often outweigh it.", "The isomer shift is against Ir metal, from the density at the nucleus by a straight line that is fitted to the measured shifts of 7 sites. So few sites make the known error itself unsure, and five of them are complex ions, which we calculated in salts of our own choice.", "The remaining notes are on the crystal's structure and ground state.", "Another structure of this formula, a measured one (COD 9008470) in space group Fm-3m, lies 90 meV per atom below the crystal."]}, "run_times": {"this_property": ["r²SCAN single point with electric field gradients (2 atoms, 42,025 k-points): 28 s on 4 vCPUs (Intel Xeon).", "r²SCAN single point with electric field gradients on a coarser k-mesh as a check (2 atoms, 17,100 k-points): 7 s on 4 vCPUs (Intel Xeon).", "r²SCAN single point (2 atoms, 8,640 k-points): 9 s on 4 vCPUs (AMD EPYC).", "Together these used 2.9 vCPU-minutes."]}}